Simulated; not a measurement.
{"formula": "SrAg2GeTe4", "space_group": "I222", "property": "relaxed structure and formation energy", "method": {"name": "r²SCAN+rVV10", "program": "dft", "known_error": "On compounds with a large volume per atom in our tests, it missed measured formation enthalpies by 0.06 eV per atom and volumes by 1.7% on average. Its competing phases and elements may have used one too. Put on one zero, their energies agreed within 0.13 meV per atom in nine of ten, but about one magnetic run in fifty ended in another state."}, "notes": ["A learned potential took the relaxation's first steps, and DFT finished it. No distortion of lower symmetry was looked for, except any that an order of spins or orbitals brings, so the crystal may be unstable against one.", "The values with spin–orbit coupling rest on a further run, with no atom moved. All the others leave it out.", "The hull is built from a list of measured and predicted phases of these elements, in the same method. Most of those were relaxed by a learned potential and then loosely by DFT, which in a few left the potential's cell as it was.", "In our tests the cohesive energies of 22 transition metals missed by 0.4 eV per atom on average, and a compound carries its elements' errors in proportion.", "Our list of phases has no other structure of this formula, so none was compared.", "r²SCAN+rVV10 puts Cu's and Ag's filled d levels too high, so such a compound's gap is typically 0.6 to 1.1 eV too narrow, and can close."], "caution": "Some of these results are doubtful; see the notes after them.", "structure": {"cell": {"a": 7.548, "b": 7.662, "c": 8.424}, "sites": [["Ag", "4i", 0, 0, 0.3252], ["Sr", "2b", 0.5, 0, 0], ["Ge", "2d", 0, 0.5, 0], ["Te", "8k", 0.1995, 0.2999, 0.8268]], "relaxed_in": "r²SCAN+rVV10", "before_relaxation": {"source": "a calculated one, made by putting other elements into a structure from the Materials Project or the Crystallography Open Database and relaxing it with the learned potential PET-OMat", "space_group": "I222", "cell": {"a": 7.602, "b": 7.747, "c": 8.658}, "sites": [["Ag", "4i", 0, 0, 0.326], ["Sr", "2b", 0.5, 0, 0], ["Ge", "2d", 0, 0.5, 0], ["Te", "8k", 0.2005, 0.3018, 0.8248]]}}, "values": {"formation_energy_eV_per_atom": -0.532, "energy_above_hull_meV_per_atom": 27, "cohesive_energy_eV_per_atom": 3.33, "band_gap_eV": 0.0, "states_at_fermi_level_per_eV_per_atom": 0.06, "unenhanced_sommerfeld_coefficient_mJ_per_K2_per_mol_of_atoms": 0.13, "density_g_per_cm3": 6.04, "volume_Å3_per_atom": 30.45, "magnetic_order": "none", "formation_energy_with_spin_orbit_eV_per_atom": -0.526, "band_gap_with_spin_orbit_eV": 0.0, "states_at_fermi_level_with_spin_orbit_per_eV_per_atom": 0.05, "dimensions_of_bonding": 3, "is_polar": false, "nearest_neighbours_Å": {"Ge–Te": 2.6, "Ag–Te": 2.74, "Sr–Te": 3.49}, "neighbours": {"Ag": "4 Te (2 at 2.74 and 2 at 3.03 Å) and 1 Ag at 2.94 Å [AgTe₄, with angles of 89, 91, 130 and 179°]", "Sr": "8 Te (4 at 3.49 and 4 at 3.54 Å) [SrTe₈ triangular dodecahedron]", "Ge": "4 Te at 2.60 Å [GeTe₄ tetrahedron]", "Te": "1 Ge at 2.60 Å, 2 Ag at 2.74 and 3.03 Å and 2 Sr at 3.49 and 3.54 Å"}, "lowest_mixture_of_other_formulas": [{"formula": "Ag8GeTe6", "space_group": "Pna2_1", "share_of_atoms": 0.469, "formation_energy_eV_per_atom": -0.076, "structure_is_by_analogy": true}, {"formula": "SrTe", "space_group": "Fm-3m", "share_of_atoms": 0.25, "formation_energy_eV_per_atom": -2.04, "structure_is_from": "the Materials Project"}, {"formula": "GeTe", "space_group": "R-3m", "share_of_atoms": 0.188, "formation_energy_eV_per_atom": -0.069, "structure_is_from": "Alexandria"}, {"formula": "Te", "share_of_atoms": 0.094}], "energy_above_that_mixture_meV_per_atom": 27}, "notes_on_the_results": {"notes": ["The states at the Fermi level are averaged over about 0.1 eV. Its bands overlap so little that this average may be what gives it most of them, so they and the Sommerfeld coefficient are only rough.", "Through its 4 Te, Ag shares edges with 4 Sr, and corners with 4 Ag (Ag–Te–Ag 147°) and 4 Ge. Through its 8 Te, Sr shares edges with 8 Ag and 2 Ge, and corners with 8 Sr and 4 Ge. Through its 4 Te, Ge shares edges with 2 Sr, and corners with 8 Ag and 4 Sr.", "The formation energy is relative to fcc Ag, fcc Sr (ferromagnetic in r²SCAN+rVV10, unlike the real metal; the moments lower that metal by about 8 meV per Sr atom), diamond Ge and trigonal Te.", "No lower state came from starting with parallel spins.", "It has no gap, as the valence and conduction bands overlap, by at least 0.12 eV.", "With spin–orbit coupling it has no gap, as the valence and conduction bands overlap by at least 0.04 eV. Without it there is none, as they overlap by at least 0.12 eV. The two overlaps come from different k-points, so a change in them needn't all be the coupling's."]}, "run_times": {"relaxation_and_ground_state": ["The learned potential PET-MAD, first guess at the structure, which DFT may not use (8 atoms): 14 s on 4 vCPUs (AMD EPYC).", "r²SCAN+rVV10 single point, 4 runs (8 atoms): from 12 s (5×5×5 k-mesh, light settings) to 20 s (5×5×5 k-mesh, spin-polarised, light settings) on 4 vCPUs (AMD EPYC), summing to 59 s.", "r²SCAN+rVV10 single point (8 atoms, 384 k-points): 14 s on 16 vCPUs (AMD EPYC).", "r²SCAN+rVV10 relaxation (8 atoms, 192 k-points, 7 steps): 17 s on 16 vCPUs (AMD EPYC).", "r²SCAN+rVV10 single point with band energies, 2 runs (8 atoms, 192 k-points): 31 s (bands at 147 k-points) and 48 s (bands at 544 k-points) on 16 vCPUs (AMD EPYC).", "r²SCAN+rVV10 single point with band energies, 2 runs (8 atoms, 192 k-points): 21 s (bands at 30 k-points) and 31 s (bands at 36 k-points) on 4 vCPUs (AMD EPYC).", "r²SCAN+rVV10 single point with density of states (8 atoms, 96 k-points, 768-point k-mesh for the density of states): 18 s on 16 vCPUs (AMD EPYC).", "r²SCAN+rVV10+SOC single point with density of states (8 atoms, 96 k-points, 768-point k-mesh for the density of states): 54 s on 16 vCPUs (AMD EPYC).", "r²SCAN+rVV10+SOC single point with band energies (8 atoms, 96 k-points, bands at 12 k-points): 22 s on 16 vCPUs (AMD EPYC).", "Together these used 63 vCPU-minutes."]}}